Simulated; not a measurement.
{"formula": "Ca2SiO4", "space_group": "I4/mmm", "property": "shifts of the vibrations at Γ with pressure", "method": {"name": "harmonic modes at Γ, from force constants by perturbation theory in r²SCAN, in cells with 2% less and more volume, with the shape and atoms relaxed", "program": "The DFT code, with our own scripts for the modes and their slopes", "known_error": "In our tests on 14 insulators without moments, half of 62 measured slopes, all under 10 cm⁻¹ per GPa, were met within 0.4, and nine in ten within 1.1."}, "notes": ["A Grüneisen parameter is −d ln ν/d ln V, and a slope is that times the frequency over the bulk modulus, both at zero pressure and 0 K.", "Polar modes are taken at their transverse frequencies.", "In our tests, two codes' Grüneisen parameters differed by up to 0.15 for lines above 170 cm⁻¹, and mostly by up to 0.4 for those from 90 to 150, and none under 90 was compared.", "The remaining notes are on the crystal's structure and ground state.", "The gap in r²SCAN is typically 20 to 30% too narrow, by our tests."], "structure": {"cell": {"a": 3.567, "c": 11.637}, "sites": [["Ca", "4e", 0, 0, 0.3538], ["Si", "2a", 0, 0, 0], ["O", "4c", 0, 0.5, 0], ["O", "4e", 0, 0, 0.1553]], "relaxed_in": "r²SCAN", "starting_structure": "a calculated one from the Materials Project"}, "values": {"highest_mode_slope_cm-1_per_GPa": 8.8, "highest_mode_gruneisen_parameter": 2.04, "least_gruneisen_parameter_of_modes_from_50_cm-1": 0.44, "modes": [{"frequency_cm-1": 202, "symmetry": "Eg", "allowed_in": "Raman", "gruneisen_parameter": 2.07, "slope_cm-1_per_GPa": 2.4, "kinetic_energy_and_motion": "Ca 100%"}, {"frequency_cm-1": 238, "symmetry": "Eu", "allowed_in": "infrared", "gruneisen_parameter": 2.61, "slope_cm-1_per_GPa": 3.6, "kinetic_energy_and_motion": "Ca 52%, O 40%"}, {"frequency_cm-1": 302, "symmetry": "A2u", "allowed_in": "infrared", "gruneisen_parameter": 2.61, "slope_cm-1_per_GPa": 4.6, "kinetic_energy_and_motion": "Ca 53%, O 38%"}, {"frequency_cm-1": 334, "symmetry": "A1g", "allowed_in": "Raman", "gruneisen_parameter": 1.92, "slope_cm-1_per_GPa": 3.7, "kinetic_energy_and_motion": "Ca 98%"}, {"frequency_cm-1": 358, "symmetry": "Eu", "allowed_in": "infrared", "gruneisen_parameter": 1.15, "slope_cm-1_per_GPa": 2.4, "kinetic_energy_and_motion": "O 96%"}, {"frequency_cm-1": 377, "symmetry": "Eg", "allowed_in": "Raman", "gruneisen_parameter": 0.99, "slope_cm-1_per_GPa": 2.2, "kinetic_energy_and_motion": "O 100%"}, {"frequency_cm-1": 402, "symmetry": "B2u", "allowed_in": "neither Raman nor infrared", "gruneisen_parameter": 0.81, "slope_cm-1_per_GPa": 1.9, "kinetic_energy_and_motion": "O 100%"}, {"frequency_cm-1": 442, "symmetry": "Eu", "allowed_in": "infrared", "gruneisen_parameter": 2.03, "slope_cm-1_per_GPa": 5.2, "kinetic_energy_and_motion": "Si 69%, O 30%; stretches Si–O"}, {"frequency_cm-1": 532, "symmetry": "A2u", "allowed_in": "infrared", "gruneisen_parameter": 0.44, "slope_cm-1_per_GPa": 1.4, "kinetic_energy_and_motion": "Si 71%, O 29%; stretches Si–O"}, {"frequency_cm-1": 621, "symmetry": "A1g", "allowed_in": "Raman", "gruneisen_parameter": 0.89, "slope_cm-1_per_GPa": 3.2, "kinetic_energy_and_motion": "O 98%; stretches Si–O"}, {"frequency_cm-1": 630, "symmetry": "A2u", "allowed_in": "infrared", "gruneisen_parameter": 1.03, "slope_cm-1_per_GPa": 3.8, "kinetic_energy_and_motion": "O 97%"}, {"frequency_cm-1": 742, "symmetry": "Eu", "allowed_in": "infrared", "gruneisen_parameter": 2.04, "slope_cm-1_per_GPa": 8.8, "kinetic_energy_and_motion": "O 97%; stretches Si–O"}], "bulk_modulus_GPa": 172, "percent_change_of_axes_for_1_percent_of_volume": {"a": 0.36, "c": 0.28}}, "measured": ["Measured on Ca2SiO4 (P21/c): bulk modulus 103 GPa (powder)."], "ground_state": {"method": "r²SCAN", "program": "dft", "energy_above_hull_meV_per_atom": 153, "magnetic_order": "none"}, "notes_on_the_results": {"notes": ["A separate calculation of its harmonic spectrum, by frozen waves, found no imaginary mode at its own wavevectors.", "The remaining notes are on the crystal's structure and ground state.", "The crystal lies 153 meV per atom above another structure of this formula, a measured one (COD 9014595) in space group Pnma."]}, "run_times": {"this_property": ["r²SCAN relaxation in a fixed cell, 5 runs (7 atoms, 512 k-points): from 5 s (2 steps) to 8 s (4 steps) on 4 vCPUs (AMD EPYC), summing to 33 s.", "r²SCAN DFPT Γ-point phonons with their ground state, 3 runs (7 atoms, 147 k-points): 18 to 20 s each on 4 vCPUs (AMD EPYC), summing to 56 s.", "Together these used 5.9 vCPU-minutes."]}}